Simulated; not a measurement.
{"formula": "CuC32N8Cl16", "space_group": "C2/m", "property": "band gap", "method": {"name": "HSE06, without phonons or spin–orbit coupling", "program": "dft", "known_error": "In our tests on 44 magnetic insulators of 3d metals, HSE06 missed the measured gap, mostly an edge of absorption, by 0.7 eV on average, and was usually too wide."}, "notes": ["The least direct gap is taken within one spin.", "Coordinates of k are in the reciprocal axes of the conventional cell.", "The remaining notes are on the crystal's structure and ground state.", "r²SCAN+rVV10 can choose the wrong magnetic order, or give one to a crystal that really has none."], "caution": "The crystal's structure or ground state is in some doubt; see the notes after the results.", "structure": {"cell": {"a": 17.468, "b": 25.924, "c": 3.688, "beta": 96.24}, "sites": [["Cu", "2a", 0, 0, 0], ["C", "8j", 0.037, 0.1602, 0.9413], ["C", "8j", 0.0376, 0.2527, 0.9485], ["C", "8j", 0.0574, 0.1063, 0.8956], ["C", "8j", 0.0755, 0.2063, 0.891], ["C", "8j", 0.139, 0.043, 0.7128], ["C", "8j", 0.1654, 0.4729, 0.6443], ["C", "8j", 0.2101, 0.0271, 0.5736], ["C", "8j", 0.2282, 0.4452, 0.5391], ["N", "4g", 0, 0.0754, 0], ["N", "4i", 0.0977, 0, 0.788], ["N", "8j", 0.1209, 0.0916, 0.7626], ["Cl", "8j", 0.0828, 0.31, -0.111], ["Cl", "8j", 0.0878, 0.4405, 0.7748], ["Cl", "8j", 0.1671, 0.2079, 0.7718], ["Cl", "8j", 0.2275, 0.3797, 0.5544]], "relaxed_in": "r²SCAN+rVV10", "starting_structure": "a measured one from the Crystallography Open Database"}, "values": {"band_gap_eV": 1.18, "gap_type": "indirect", "valence_top_at": "zone-boundary point k = (0, 1, 0.5)", "conduction_bottom_at": "zone-boundary point k = (0, 1, 0)", "least_direct_gap_eV": 1.34, "least_direct_gap_at": "zone-boundary point k = (0, 1, 0.5)", "sizes_of_the_largest_moments_within_atomic_spheres_μB": {"Cu": 0.7}}, "ground_state": {"method": "r²SCAN+rVV10", "program": "dft", "energy_above_hull_meV_per_atom": 150, "band_gap_eV": 0.94, "magnetic_order": "ferromagnetic", "kind_of_order_is_decided_in_this_method": false}, "notes_on_the_results": {"notes": ["Both edges belong to the majority spin.", "The remaining notes are on the crystal's structure and ground state.", "The crystal's relaxation moved far from the starting structure.", "The magnetic order is undecided, since the lowest states are too close to rank with confidence."]}, "run_times": {"this_property": ["HSE06 single point with band energies, 2 runs (57 atoms, 12 k-points, bands at 6 k-points, spin-polarised): 3.6 to 4.2 min each on 32 vCPUs (Intel Xeon).", "PBEsol+U single point, 2 runs (57 atoms, 4 k-points, spin-polarised): 20 to 21 s each on 4 vCPUs (Intel Xeon).", "PBEsol+U search for the lowest filling of the orbitals (57 atoms, 4 k-points, spin-polarised, light settings): 69 s on 4 vCPUs (Intel Xeon).", "Together these used 4.3 vCPU-hours."]}}